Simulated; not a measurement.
{"material": "amorphous SiO₂/largely crystalline HfO₂ with an oxide layer of 75% Ge and 25% Ti", "family": "dipole layers between amorphous silica and largely crystalline hafnia", "design": {"dopant": "Ge", "codopant": "Ti", "share": 25}, "added_cations_1e14_per_cm2": {"Ge": 5.44, "Ti": 1.81}, "method": "Learned potentials made this structure. NEP89 quenched the two films, and PET-MAD relaxed them, and then, with every mass set to 25 u, melted the middle of the stack at 5000 K, held it at 3200 K for 4.5 ps, cooled it to 1400 K in 9 ps and then to 100 K, and relaxed it. r²SCAN at 500 eV (PAW, Γ point, dipole correction) then relaxed it for up to 12 steps, towards 0.12 eV/Å. Atoms tagged 0 stayed where the potentials put them, and those tagged 2 moved as one body. The undoped stacks' and crystalline oxides' values were calculated beforehand in the DFT code, with the same PAW files. A threshold shift is the vacuum step of a blank, which is the same stack with a layer of HfO₂, less this stack's.", "check_against_measurements": "This method missed its check: for six elements, differences between mean shifts were 0.32 V off, where 0.25 was allowed and predicting no change gives 0.44. That supports a large change's direction, and not its size. The other quantities are unchecked. No measured shift was compared for Ge. Measured with Ti alone, in other stacks: about +0.25 V for 1 nm of its oxide (Maeng et al., Applied Physics Letters 96, 082905, 2010).", "limits": "There is no silicon channel, gate metal or fixed charge, and the layer was put at the interface by hand. The potentials have no explicit long-range electrostatics. PET-MAD's energies favour large dipoles more than r²SCAN's do, so it probably exaggerates differences between layers. The slab's free faces can set its gap. The melt's height is fixed by an assumed volume for each oxide, which the added thickness mostly repeats.", "note": "This is one small glass. Its step scatters from glass to glass by 0.6 to 1.2 V, depending on the layer, so only the mean of many is a prediction. A state's shares are as the DFT code divides it among the atoms, and another division would give other shares.", "zero_of_the_shifts": "The blank only adds HfO₂ to HfO₂, which should shift nothing, yet its vacuum step lies 0.26 ± 0.05 V from that of the stack with no layer, for an unknown cause. So the zero of these shifts is unsure by about that much, and those from the blank were mostly more negative than the measured ones. This layer's mean shift is negative from the blank and positive from the stack with no layer, so the calculation doesn't show which way it moves a threshold.", "threshold_shift_of_all_cells_V": {"mean": -0.03, "standard_error": 0.064, "cells": 124, "mean_from_the_stack_with_no_layer": 0.237}, "r2SCAN": {"vacuum_step_hafnia_less_silica_eV": -0.091, "slab_gap_eV": 1.108, "highest_filled_state_shares": {"Si": 0.0, "O": 0.94, "Hf": 0.06, "Ti": 0.0, "Ge": 0.0}, "lowest_empty_state_shares": {"Si": 0.01, "O": 0.48, "Hf": 0.02, "Ti": 0.02, "Ge": 0.47}, "threshold_shift_V": -1.704, "largest_force_left_eV_per_angstrom": 4.023, "dopants": {"Ge": {"effective_coordination_number": 4.27, "oxygen_bond_angstrom": 1.788, "share_of_its_oxygens_on_Si": 0.18, "share_of_its_oxygens_on_Hf": 0.59}, "Ti": {"effective_coordination_number": 4.07, "oxygen_bond_angstrom": 1.841, "share_of_its_oxygens_on_Si": 0.11, "share_of_its_oxygens_on_Hf": 0.67}}, "Si_O_Si_bridges": 45, "oxygens_on_one_Si": 6, "O_O_bonds": 0}, "structure_from_the_learned_potentials": {"cell_angstrom": [10.5, 10.5, 29.0], "elements": "Si O O Si O O Si O O O O O O O O O O O Si Si O Si O O O O Si Si O O Si O O Si Si O Si O Si Si O O O O Si Si O O O O O O O Si Si O O O Si Si Si O O Si O O O Si O O O Si O O O O Hf O O O O Hf O O O O Hf O O O O O O Hf O Hf O O Hf O O O O Hf Hf Hf Hf Hf O Hf Hf Hf Hf O Hf Hf Hf O Hf O O O O Hf O Hf O O O O O O O O O O Hf O O Hf O Hf O O Ti Ti Ge O O Ge Ge O O O Ge O O O O O O O O O Ge Ge O O", "tags": "001001101000110110010000100110111011001001111000011011011100100101110101111211211112112222121222212212221121211121221122111221112212122211222112111111111111111111111111", "positions_angstrom": [[9.808, 4.388, 6.074], [6.827, 3.411, 7.868], [9.147, 6.814, 12.186], [0.954, 9.727, 6.522], [6.502, 7.398, 5.526], [5.73, 5.634, 12.229], [3.032, 4.542, 9.313], [2.878, 5.903, 8.43], [8.427, 7.795, 9.874], [0.759, 0.532, 5.536], [5.803, 4.938, 6.078], [9.678, 7.114, 7.53], [6.052, 3.005, 12.376], [3.756, 1.886, 11.572], [9.866, 4.404, 7.689], [3.126, 8.349, 9.381], [9.316, 1.516, 12.084], [4.779, 7.23, 7.363], [6.358, 0.833, 6.51], [6.499, 9.701, 13.168], [8.28, 4.0, 5.68], [10.03, 7.358, 5.967], [0.396, 3.266, 5.582], [7.738, 0.859, 7.409], [6.478, 4.381, 10.17], [0.888, 8.255, 5.841], [6.811, 3.658, 6.272], [8.5, 8.125, 11.481], [3.078, 9.966, 11.427], [4.859, 0.7, 7.226], [10.454, 4.15, 9.192], [3.726, 7.413, 11.875], [7.084, 8.612, 12.064], [3.263, 0.778, 7.66], [5.83, 3.321, 9.14], [3.453, 4.94, 10.851], [3.914, 7.117, 8.706], [10.159, 9.804, 7.544], [5.399, 1.764, 11.561], [6.037, 6.415, 6.721], [4.265, 3.652, 8.687], [0.372, 4.884, 12.741], [5.843, 1.912, 9.974], [1.57, 3.864, 9.211], [4.519, 6.13, 11.275], [0.844, 1.93, 6.387], [7.196, 6.24, 7.88], [6.655, 10.052, 5.529], [10.175, 5.834, 5.4], [1.134, 1.213, 10.863], [10.049, 5.342, 10.235], [2.39, 1.992, 6.95], [1.286, 8.117, 11.281], [2.722, 0.911, 10.782], [7.415, 8.677, 5.923], [2.148, 1.469, 15.736], [9.772, 2.905, 9.934], [3.167, 0.917, 9.239], [9.21, 0.554, 8.056], [8.287, 7.394, 8.298], [10.022, 1.496, 10.666], [6.299, 2.237, 5.665], [8.869, 8.301, 5.279], [2.836, 8.445, 10.989], [10.222, 1.77, 7.586], [8.248, 4.462, 12.124], [7.818, 8.421, 18.031], [6.677, 4.37, 11.782], [7.6, 8.695, 7.565], [9.244, 0.447, 9.667], [2.43, 9.941, 7.19], [9.612, 5.306, 11.823], [4.328, 0.34, 18.203], [1.114, 0.265, 17.831], [6.315, 5.46, 19.933], [6.173, 9.032, 23.71], [8.076, 7.036, 19.572], [2.545, 0.228, 20.024], [2.675, 9.035, 23.712], [4.442, 6.78, 15.457], [9.575, 0.278, 20.085], [2.686, 9.528, 18.166], [4.453, 8.35, 17.875], [4.42, 6.629, 21.708], [10.303, 2.188, 14.758], [0.186, 2.562, 17.662], [4.418, 2.632, 23.284], [9.671, 6.593, 23.669], [0.922, 9.354, 21.899], [2.672, 3.78, 23.721], [6.068, 2.674, 19.693], [6.169, 1.339, 23.655], [9.772, 7.969, 19.92], [2.672, 10.469, 22.178], [0.914, 1.384, 21.699], [6.174, 10.47, 22.182], [4.418, 1.379, 21.698], [1.144, 7.334, 13.958], [9.673, 10.473, 22.185], [9.673, 9.037, 23.716], [9.468, 5.434, 20.122], [4.423, 9.352, 21.893], [7.922, 1.383, 21.702], [4.423, 7.886, 23.288], [0.883, 6.925, 19.565], [7.853, 1.646, 19.54], [0.919, 2.631, 23.289], [6.083, 9.555, 18.493], [6.166, 3.78, 23.711], [0.678, 1.372, 19.521], [8.16, 9.57, 16.392], [9.615, 4.158, 18.49], [7.924, 7.886, 23.289], [6.179, 8.047, 19.887], [6.17, 5.22, 22.188], [2.67, 5.221, 22.194], [4.222, 1.722, 19.623], [0.936, 5.079, 18.617], [0.922, 7.888, 23.294], [9.67, 1.341, 23.659], [7.733, 10.234, 14.165], [2.957, 5.445, 19.986], [7.835, 3.348, 18.038], [9.672, 5.223, 22.195], [7.925, 6.632, 21.706], [9.62, 0.637, 13.82], [8.909, 6.044, 17.761], [5.395, 4.144, 16.109], [7.922, 4.106, 21.901], [7.926, 9.354, 21.896], [0.898, 10.073, 13.673], [2.672, 6.592, 23.665], [7.612, 0.474, 17.914], [2.668, 1.338, 23.65], [0.921, 4.107, 21.907], [6.175, 6.59, 23.659], [5.964, 4.189, 18.182], [2.618, 4.808, 16.923], [4.417, 4.103, 21.896], [7.92, 2.634, 23.288], [9.669, 3.782, 23.721], [4.519, 6.906, 19.505], [9.605, 2.765, 19.926], [0.918, 6.634, 21.711], [4.677, 8.508, 15.708], [10.113, 6.873, 16.582], [2.588, 4.277, 18.624], [4.156, 3.334, 18.387], [5.934, 0.416, 12.234], [0.59, 8.531, 12.842], [0.488, 1.465, 16.321], [3.058, 9.427, 15.944], [0.164, 5.452, 15.56], [6.147, 9.465, 16.343], [3.972, 5.113, 15.852], [0.891, 7.723, 17.603], [9.561, 9.206, 12.154], [5.029, 6.677, 9.822], [4.866, 5.857, 17.927], [5.301, 9.034, 13.999], [9.149, 8.002, 15.612], [2.854, 4.959, 14.33], [2.244, 2.777, 19.601], [6.188, 0.253, 20.12], [1.225, 5.537, 14.171], [2.83, 0.3, 14.591], [9.774, 0.164, 15.961], [2.619, 8.03, 19.596]]}, "structure_after_r2SCAN": {"cell_angstrom": [10.5, 10.5, 29.0], "elements": "Si O O Si O O Si O O O O O O O O O O O Si Si O Si O O O O Si Si O O Si O O Si Si O Si O Si Si O O O O Si Si O O O O O O O Si Si O O O Si Si Si O O Si O O O Si O O O Si O O O O Hf O O O O Hf O O O O Hf O O O O O O Hf O Hf O O Hf O O O O Hf Hf Hf Hf Hf O Hf Hf Hf Hf O Hf Hf Hf O Hf O O O O Hf O Hf O O O O O O O O O O Hf O O Hf O Hf O O Ti Ti Ge O O Ge Ge O O O Ge O O O O O O O O O Ge Ge O O", "tags": "001001101000110110010000100110111011001001111000011011011100100101110101111211211112112222121222212212221121211121221122111221112212122211222112111111111111111111111111", "positions_angstrom": [[9.808, 4.388, 6.074], [6.827, 3.411, 7.868], [9.315, 6.902, 12.13], [0.954, 9.727, 6.522], [6.502, 7.398, 5.526], [5.592, 5.607, 12.25], [3.012, 4.527, 9.288], [2.878, 5.903, 8.43], [8.313, 7.765, 9.886], [0.759, 0.532, 5.536], [5.803, 4.938, 6.078], [9.678, 7.114, 7.53], [6.024, 2.964, 12.342], [3.728, 1.82, 11.557], [9.866, 4.404, 7.689], [3.079, 8.347, 9.338], [9.048, 1.51, 12.016], [4.779, 7.23, 7.363], [6.358, 0.833, 6.51], [6.19, 9.597, 13.062], [8.28, 4.0, 5.68], [10.03, 7.358, 5.967], [0.396, 3.266, 5.582], [7.738, 0.859, 7.409], [6.439, 4.391, 10.175], [0.888, 8.255, 5.841], [6.811, 3.658, 6.272], [8.307, 8.103, 11.465], [2.925, 9.918, 11.414], [4.859, 0.7, 7.226], [10.436, 4.145, 9.177], [3.507, 7.36, 11.842], [6.857, 8.384, 12.099], [3.263, 0.778, 7.66], [5.822, 3.338, 9.127], [3.392, 4.887, 10.837], [3.914, 7.117, 8.706], [10.159, 9.804, 7.544], [5.366, 1.743, 11.494], [6.037, 6.415, 6.721], [4.265, 3.652, 8.687], [0.337, 4.8, 12.586], [5.816, 1.914, 9.923], [1.545, 3.859, 9.182], [4.388, 6.109, 11.293], [0.844, 1.93, 6.387], [7.196, 6.24, 7.88], [6.655, 10.052, 5.529], [10.175, 5.834, 5.4], [1.067, 1.266, 10.987], [9.959, 5.363, 10.161], [2.39, 1.992, 6.95], [1.1, 8.082, 11.073], [2.638, 0.891, 10.787], [7.415, 8.677, 5.923], [1.882, 1.147, 15.326], [9.749, 2.924, 9.954], [3.061, 0.902, 9.241], [9.21, 0.554, 8.056], [8.287, 7.394, 8.298], [9.965, 1.516, 10.691], [6.299, 2.237, 5.665], [8.869, 8.301, 5.279], [2.677, 8.409, 10.916], [10.222, 1.77, 7.586], [8.134, 4.634, 12.132], [7.53, 8.155, 17.814], [6.574, 4.383, 11.789], [7.6, 8.695, 7.565], [9.27, 0.446, 9.658], [2.43, 9.941, 7.19], [9.569, 5.281, 11.745], [3.946, -0.013, 17.928], [0.85, 0.062, 17.489], [5.818, 5.146, 19.611], [5.758, 8.685, 23.426], [7.715, 6.736, 19.324], [2.126, -0.121, 19.736], [2.26, 8.688, 23.428], [4.473, 6.51, 15.138], [9.171, -0.049, 19.737], [2.303, 9.166, 18.011], [4.031, 8.044, 17.515], [4.004, 6.282, 21.423], [9.975, 1.96, 14.644], [-0.174, 2.293, 17.429], [4.003, 2.284, 23.0], [9.256, 6.246, 23.384], [0.506, 9.007, 21.614], [2.256, 3.433, 23.437], [5.675, 2.315, 19.414], [5.754, 0.991, 23.37], [9.404, 7.646, 19.651], [2.257, 10.122, 21.894], [0.498, 1.036, 21.415], [5.758, 10.122, 21.898], [4.002, 1.032, 21.414], [1.078, 7.236, 13.798], [9.258, 10.126, 21.9], [9.258, 8.69, 23.432], [9.074, 5.127, 19.844], [4.007, 9.005, 21.608], [7.507, 1.035, 21.418], [4.008, 7.538, 23.004], [0.502, 6.593, 19.337], [7.474, 1.322, 19.289], [0.504, 2.284, 23.004], [5.72, 9.232, 18.211], [5.751, 3.433, 23.427], [0.274, 1.08, 19.299], [7.904, 9.29, 16.199], [9.212, 3.868, 18.253], [7.509, 7.538, 23.005], [5.762, 7.711, 19.54], [5.754, 4.873, 21.903], [2.255, 4.874, 21.91], [3.829, 1.402, 19.344], [0.542, 4.8, 18.289], [0.507, 7.54, 23.009], [9.254, 0.994, 23.375], [7.418, 10.116, 14.065], [2.555, 5.107, 19.678], [7.478, 3.003, 17.798], [9.256, 4.876, 21.911], [7.51, 6.284, 21.422], [9.283, 0.461, 13.61], [8.531, 5.749, 17.489], [5.156, 3.781, 15.885], [7.507, 3.758, 21.617], [7.51, 9.007, 21.612], [0.804, 9.888, 13.34], [2.257, 6.245, 23.381], [7.25, 0.192, 17.596], [2.252, 0.991, 23.365], [0.505, 3.76, 21.622], [5.76, 6.242, 23.375], [5.605, 3.832, 17.947], [2.237, 4.392, 16.576], [4.002, 3.755, 21.612], [7.504, 2.287, 23.004], [9.254, 3.435, 23.437], [4.147, 6.516, 19.213], [9.232, 2.457, 19.677], [0.502, 6.287, 21.427], [4.435, 8.2, 15.471], [9.768, 6.605, 16.375], [2.192, 3.95, 18.317], [3.764, 2.985, 18.118], [5.905, 0.326, 12.021], [0.279, 8.196, 12.598], [0.155, 1.184, 16.14], [2.61, 8.932, 15.596], [-0.091, 5.291, 15.276], [5.93, 9.031, 16.057], [3.826, 4.926, 15.851], [0.541, 7.51, 17.378], [9.327, 9.235, 12.129], [4.972, 6.685, 9.872], [4.34, 5.487, 17.529], [4.837, 9.107, 13.77], [8.83, 7.717, 15.351], [2.782, 4.901, 14.191], [1.844, 2.462, 19.32], [5.83, -0.1, 19.821], [1.156, 5.413, 14.064], [2.042, -0.304, 14.656], [9.62, -0.232, 15.622], [2.275, 7.675, 19.387]]}, "run_times": ["melt and quench of 2 cells with the learned potential PET-MAD, 64 runs (168 atoms): 2,478 to 6,967 s each on 4 vCPUs (AMD EPYC, Intel Xeon).", "r²SCAN relaxation, 127 runs (168 atoms): 91 to 1,007 s each on 16 vCPUs (AMD EPYC, Intel Xeon).", "HSE06 single point, 4 runs (168 atoms): 656 to 1,028 s each on 16 vCPUs (AMD EPYC, Intel Xeon)."]}